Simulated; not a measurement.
{"formula": "Ca2MgO3", "space_group": "P-3m1", "property": "point defect", "of": {"defect": "Ca vacancy"}, "method": {"name": "HSE06 supercell at one k-point, with the atoms held where r²SCAN left them after a search in PBEsol, and corrected for its size", "program": "VASP 6.6.1, with our DFT code for the band gap and the permittivities, and pydefect 0.10.1 for the correction", "known_error": "This sort of defect wasn't checked systematically, but donors' levels deeper than 0.1 eV were 0.3 eV from measured ones on average, and anion vacancies' 0.5 eV; it binds localised holes less deeply than our study in r²SCAN, by up to 2 eV in the widest gaps."}, "notes": ["Charges from +4 to −2 were calculated, in a supercell of 54 atoms whose images lie 9.8 Å apart. There, at one mean-value k-point, away from Γ, VASP relaxed 36 defect structures with PBEsol, and then, with r²SCAN, the best at each charge that the defect held. A relaxation stops, often at its first step in the second functional, once it is predicted to gain under 4 meV more in the first or 8 meV in the second, and that gain is counted. One that runs out of steps may have up to 50 meV left. The size correction (after Kumagai and Oba) uses a static permittivity of 13.2 to 13.9 by axis.", "VASP then ran HSE06 on six of the defect's structures and on the perfect cell, with the atoms held. Those are the states that were stable in r²SCAN or might become so, and the hybrid hasn't tested any other charge. The valence-band top is the perfect cell's highest level, moved by r²SCAN's step from its k-point to the true top, and the gap of 5.7 eV is HSE06's by our DFT code.", "At a charge of 0 or above, the vacancy's holes can bond the anions around it in many ways. So further starting structures brought those anions together, or moved one towards the empty site. The most promising new structures, if any, were also relaxed in r²SCAN, and count where it finds them clearly lower. A still lower one isn't ruled out.", "Only the nearest neighbours are listed, so longer bonds may be left out.", "The remaining notes are on the crystal's structure and ground state.", "The gap in r²SCAN is typically 20 to 30% too narrow, by our tests."], "caution": "Some of these results are doubtful; see the notes after them.", "structure": {"cell": {"a": 3.257, "c": 7.999}, "sites": [["Ca", "2d", "1/3", "2/3", 0.323], ["Mg", "1a", 0, 0, 0], ["O", "1b", 0, 0, 0.5], ["O", "2d", "1/3", "2/3", 0.8536]], "relaxed_in": "r²SCAN", "starting_structure": "a calculated one from the Open Quantum Materials Database"}, "values": {"host_band_gap_eV": 5.73, "stable_charges": [2, 1, -1, -2], "transition_levels": [{"charges": "+2/+1", "above_valence_band_eV": 0.57, "below_conduction_band_eV": 5.16}, {"charges": "+1/-1", "above_valence_band_eV": 0.58, "below_conduction_band_eV": 5.15}, {"charges": "-1/-2", "above_valence_band_eV": 0.94, "below_conduction_band_eV": 4.79}]}, "ground_state": {"method": "r²SCAN", "program": "our DFT code", "energy_above_hull_meV_per_atom": 80, "magnetic_order": "none"}, "notes_on_the_results": {"notes": ["A hybrid can put a charge's structures and spins in another order than r²SCAN does, and tends to favour bonds between anions. So any other one that r²SCAN had relaxed was to be repeated too, if by r²SCAN's differences of energy it would come within 0.2 eV of being stable in HSE06, within 0.5 eV at a charge that HSE06 hadn't yet run, or within 0.8 eV where it has more such bonds than r²SCAN's choice. None came so near.", "As the Fermi level rises through the gap, the defect's charge goes from +2 to +1, then −1, then −2. (+2/+1) lies 0.57 eV above the valence-band top and 5.16 eV below the conduction-band bottom. (+1/−1) lies 0.58 eV above the valence-band top and 5.15 eV below the conduction-band bottom. It takes more than one electron at once (negative U), and there the charge 0 lies 0.18 eV higher. (−1/−2) lies 0.94 eV above the valence-band top and 4.79 eV below the conduction-band bottom.", "At a charge of −2, its 6 nearest O (at first 2.35 Å away) move about 0.15 Å outwards. At a charge of −1, with one unpaired electron and 75% of the atoms' spin on one O, its 6 nearest O (at first 2.35 Å away) move about 0.15 Å outwards. At a charge of +1, with one unpaired electron and 77% of the atoms' spin on two O, one O atom nearby moves 1.8 Å, and then has 1 O at 1.44 Å. At a charge of +2, one O atom nearby moves 2.0 Å, into the empty site, and then has 2 O at 1.50 Å.", "At a charge of +1, HSE06 leaves a force of 1.5 eV/Å, net of any in the perfect cell, on an atom, so that state might gain up to some tenths of an eV by relaxing. With self-interaction taken out, the study in r²SCAN traps a hole 1.55 eV from the valence-band top, at a charge of −1. Methods can differ by half an eV or more on such a carrier, even on one structure.", "Where this defect's charge is +3, +2 or +1, an atom has left its site, or a carrier lies some way off, so the defect has no clear centre. The size correction's point charge is then put at whichever of several places, among the defect's parts, makes the correction largest. One point charge describes so extended a defect only roughly, so those energies and their levels are less sure.", "In the study in r²SCAN, the last hole at a charge of +2 is bound hardly more deeply, if at all, than one that traps itself in the perfect crystal, which gains 0.40 eV with its self-interaction avoided. So it may belong or pass to the host, and that charge may not be stable. HSE06 often makes so wide a gap too narrow, by a few tenths of an eV or, in the widest, by over 2 eV, so levels may lie further from one edge or both than is given, and one just inside the true gap may be missed."]}, "run_times": {"this_property": ["Our DFT code, r²SCAN single point (6 atoms, 144 k-points): 2 s on 4 vCPUs (Intel Xeon 6975P-C).", "Our DFT code, HSE06 single point with band energies (6 atoms, 72 k-points, bands at 1 k-point): 7 s on 16 vCPUs (AMD EPYC).", "Our DFT code, r²SCAN single point with band energies (6 atoms, 243 k-points, bands at 4 k-points): 4 s on 4 vCPUs (Intel Xeon 6975P-C).", "Our DFT code, r²SCAN DFPT Γ-point phonons, permittivity and Born charges with their ground state (6 atoms, 144 k-points, further k-points of its own for the field's response): 19 s on 4 vCPUs (AMD EPYC).", "pydefect, finite-size charge corrections, 41 runs: 2 to 3 s each on 4 vCPUs, summing to 94 s.", "Its runs, timed or not, include those on the perfect crystal, and the semilocal search for the defect's structures."]}}